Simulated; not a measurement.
{"material": "amorphous Si₈₉Zr₁₁ oxynitride with 20% N", "nominal_atomic_percent": {"N": 12.9, "O": 51.61, "Si": 31.58, "Zr": 3.9}, "how_its_cells_were_made": "The learned potential PET-MAD-S 1.6 cooled 6 melts of about 99 atoms (starting temperature 4100 to 4400 K) at 90 to 97 K/ps, with its pressure corrected to DFT's, to 45% of their starting temperature, and then to 300 K in a few ps. VASP, in r²SCAN+rVV10 without spin, then relaxed each glass's atoms and volume at 0 K. Springs kept the hot anions from pairing. So fast a quench leaves more disorder than a real glass has, and the composition may really crystallise or unmix.", "cell": "Number 5 of 6. One cell's values scatter about the glass's.", "atoms_in_the_cell": {"N": 12, "O": 50, "Si": 31, "Zr": 3}, "structure": {"method": "A learned potential's quench, last relaxed in r²SCAN+rVV10 by our DFT code.", "cubic_cell_side_angstrom": 11.052, "positions_angstrom": {"N": [[9.97, 10.04, 4.52], [0.38, 8.25, 3.81], [8.66, 10.33, 8.29], [5.42, 6.43, 2.18], [6.34, 9.79, 9.34], [0.61, 1.02, 8.77], [3.07, 1.0, 1.79], [8.02, 2.34, 1.34], [6.66, 7.58, 7.31], [8.81, 5.9, 6.69], [5.12, 3.06, 5.5], [2.95, 1.41, 10.35]], "O": [[3.02, 5.43, 1.16], [10.11, 3.21, 10.82], [0.71, 0.19, 0.37], [6.89, 3.65, 10.27], [0.65, 5.3, 0.07], [0.5, 5.55, 3.39], [7.49, 3.52, 6.84], [10.58, 8.54, 7.09], [1.45, 0.01, 3.66], [8.65, 7.49, 4.46], [4.93, 10.68, 0.37], [1.35, 7.33, 1.55], [7.0, 8.44, 1.27], [4.08, 4.29, 3.26], [7.61, 0.0, 5.59], [5.31, 10.81, 6.76], [7.4, 1.12, 10.03], [1.9, 8.38, 8.06], [2.9, 4.72, 5.49], [10.14, 1.03, 6.12], [10.89, 9.47, 9.6], [4.13, 0.08, 4.18], [4.21, 7.1, 8.43], [1.49, 9.63, 5.79], [8.97, 1.43, 3.81], [3.58, 9.47, 9.48], [4.27, 7.01, 5.86], [5.4, 2.11, 0.57], [4.84, 8.1, 0.02], [1.25, 2.82, 0.94], [8.58, 4.96, 0.69], [10.22, 3.57, 2.4], [2.29, 2.27, 7.39], [10.02, 3.57, 7.75], [1.56, 6.94, 5.98], [6.65, 6.37, 10.71], [9.15, 4.92, 4.23], [2.79, 6.66, 3.66], [1.44, 3.46, 9.46], [8.98, 7.72, 8.87], [8.12, 5.32, 8.9], [5.48, 5.13, 7.27], [6.4, 1.57, 3.43], [7.72, 10.78, 2.25], [2.32, 7.11, 10.21], [6.78, 5.37, 5.04], [9.35, 8.71, 2.18], [2.77, 2.27, 4.27], [8.63, 10.05, 11.01], [0.15, 3.44, 5.0]], "Si": [[1.1, 8.35, 6.71], [9.24, 3.51, 1.13], [1.85, 1.36, 0.67], [4.2, 1.05, 0.48], [3.71, 3.54, 4.66], [1.87, 6.29, 0.43], [3.05, 8.0, 9.09], [2.9, 6.32, 5.33], [8.7, 4.39, 7.49], [4.99, 9.52, 10.31], [7.55, 5.09, 10.51], [4.06, 5.64, 2.4], [5.95, 7.27, 0.88], [6.18, 4.23, 6.1], [7.77, 10.61, 9.74], [8.06, 6.81, 7.92], [6.91, 2.24, 0.03], [8.31, 5.99, 5.04], [1.19, 6.96, 3.11], [10.58, 4.31, 3.8], [0.33, 10.95, 9.88], [9.13, 0.37, 5.05], [2.04, 1.98, 8.97], [0.65, 9.87, 4.42], [7.78, 1.29, 2.7], [5.18, 6.72, 7.21], [9.71, 8.53, 3.74], [0.6, 3.72, 10.8], [8.17, 9.49, 1.41], [2.88, 0.82, 3.49], [9.79, 9.08, 8.42]], "Zr": [[0.3, 2.42, 6.75], [6.8, 9.75, 7.28], [5.6, 0.98, 5.16]]}}, "density": {"method": "The volume that VASP's r²SCAN+rVV10 gave after the learned potential's quench.", "known_error": "It was 4% from the measured density (root mean square) in 45 oxide glasses and dense films.", "g_per_cm3": 2.6}, "thermal_conductivity": {"method": "Calculated by the harmonic theory of Allen and Feldman, in r²SCAN+rVV10 without spin, by our plane-wave PAW DFT code. That relaxed the cell's atoms again at its volume, to 0.003 eV/Å, and found its force constants by perturbation theory, at 500 eV and Γ. They were interpolated to 4×4×4 wavevectors, with the long-ranged forces of the Born charges. A mode's diffusivity sums its couplings to the others by the heat flux, and we gave that sum's delta function a Gaussian's standard deviation of 1.6 meV, which is four spacings of the lower half of the modes. The modes have Bose–Einstein statistics, and the structure is frozen at every temperature. Anharmonicity, the long free paths of sound waves, any electrons' heat and a film's interfaces are left out.", "known_error": "It usually reads low, and it failed its check on films. For about 55 bulk oxide glasses at room temperature, it gave a median 0.8 of the measured value, and 0.65 to 1.1 for eight in ten. About a quarter of those were measured as diffusivities, which we multiplied by our own heat capacities. For 19 oxide and nitride films the median was 0.8 too, but that range was 0.5 to 1.6, and it predicted the changes between one laboratory's films no better than assuming none. In–Zn and In–Ga–Zn oxides read 0.45 to 0.75, and no oxide of Hf or Zr could be checked. Other temperatures are nearly unchecked, and the cold values can be much lower still, as Si₃N₄'s was at 100 K.", "at_300_k_w_per_m_k": 0.877, "along_x_y_and_z_at_300_k_w_per_m_k": [0.875, 0.924, 0.83], "by_temperature_w_per_m_k": {"100 K": 0.417, "150 K": 0.591, "200 K": 0.715, "250 K": 0.807, "300 K": 0.877, "400 K": 0.973, "500 K": 1.03, "600 K": 1.07}}, "dielectric_response": {"method": "Perturbation theory in r²SCAN+rVV10 by our DFT code, on a shifted 2×2×2 mesh, with the ions' part from the harmonic modes at Γ. One soft mode can dominate that part in a cell.", "known_error": "These weren't themselves checked against measurements. In 356 oxide cells both constants were a median 2% above those of a method in VASP, whose static constant erred by about 25% against measured oxides. That one was 1.6 to 1.8 times too high for five of nine films with much La or Zr, and only 0.4 to 0.6 of the four highest measured constants, those of Nb₂O₅, SrTa₂O₆, LaLuO₃ and a bismuth borate.", "electronic_dielectric_constant": 2.62, "static_dielectric_constant": 5.36, "mean_born_charges_e": {"N": -2.06, "O": -1.76, "Si": 3.23, "Zr": 4.26}}, "run_times": ["r²SCAN+rVV10 relaxation, perturbation theory with a field and Allen–Feldman sums in our DFT code (96 atoms): 417 s on 16 vCPUs (AMD EPYC)."]}